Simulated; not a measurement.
{"fragment": "CH3CH(CH3)OH", "formula": "C3H8O", "covered_by": "hfac*, 2 in the cell, or 1.3 a nm²", "abbreviations": {"hfac": "hexafluoroacetylacetonate, C5HO2F6"}, "face": "Rh(111)", "about": "Part of a network of reactions for the thermal atomic layer deposition of Rh on itself. The slab was cut from the crystal at rev-vdW-DF2's lattice (a = 3.811 Å), and is 6.6 Å thick, with its lowest 50% of atoms held. In rev-vdW-DF2's tests of this slab with Cl, CO and an adatom, a finer k-mesh than the energies' moved an energy of adsorption by up to 0.01 eV (0.6%), a wider cell (where the site was the same) by 0.04 eV (2.1%), and more held layers by 0.06 eV (3.0%), where the percentages are of those energies' mean size. The clean slab has no moment in rev-vdW-DF2, but r²SCAN+rVV10 has a magnetic state that is 3 meV an atom lower, which isn't used.", "method": "Plane-wave PAW DFT in our DFT code. rev-vdW-DF2 made the structures and vibrations, from starts that learned potentials proposed, and r²SCAN+rVV10, optB88-vdW and RPBE are single points on those structures. optB88-vdW is close kin to rev-vdW-DF2, so their agreement shows little. RPBE has no dispersion, so it binds large fragments too weakly, to the slab and to each other. A star marks what is adsorbed. Energies are electronic, with no zero-point energy unless they say so. PET-MAD ran with D3 dispersion. The slab is Rh100, with its lowest 50 atoms held, in a cell of 1.57 nm² by 25 Å, with a dipole correction. Its k-mesh is 2×2 shifted for structures and 3×3 for energies, which are extrapolated from a Gaussian smearing of 0.2 eV. Each energy had a search for lower electronic states. rev-vdW-DF2's also tested for a magnet, and the other methods have spin only where it found one. In a bond or a structure the slab's atoms are marked (s) and the layer's (l), and z is from the slab's highest atom under the layer alone. Atoms count as bonded within 1.22 times the sum of their covalent radii plus 0.1 Å, and hollows of different stacking aren't told apart. Wavenumbers are with the slab held still, so by the reduced mass the stretch of a bond to one of its atoms is too low, by up to about half where that atom is much the lighter. The layer is held still too, so the stretch of a heavy atom's bond to one of its light atoms can be several times too low. The layer's copies are spectators, and whatever the equation names is added to them. Every structure has that same count, which stay whole on the slab but are arranged anew, and its energy is taken against the layer alone, as its own search arranged it, which needn't be the lowest way. What is added can squeeze the spectators into the rest of a small cell, which can cost more than on a wide face at this coverage. Only a metal atom that is added, bare or in a complex, may bond to spectators, and not if one of its ligands is their like. Any other bond to one counts as another species, and so as another step. Whether such a layer would form, or last at a process's temperature, isn't tested here.", "the_layer_alone_in_rev-vdW-DF2": {"copies_by_their_bonds": {"C to 1 Rh (×3); O to 1 Rh; O to 2 Rh": 2}}, "known_errors": ["Against 9 binding energies of H, O and small molecules on Ru, Rh and Ir, derived from measurements, the mean absolute error was 0.33 eV (29% of the mean size) in rev-vdW-DF2, 0.49 (43%) in r²SCAN+rVV10, 0.33 (29%) in optB88-vdW and 0.29 (25%) in RPBE. In rev-vdW-DF2, all of them were too strong. RPBE's error is mostly that of NH₃ and two alkanes, which it binds too weakly or not at all. In rev-vdW-DF2, 7 differences between them of over 0.2 eV (0.61 on average) were 25% off, and 100% had the right sign. So rev-vdW-DF2 missed our pass mark (0.2 eV and 25%, with differences under 50% off and 85% right in sign). Trends between faces are barely tested. No measured case had a halogen, a precursor or a large ligand, or was on Mo or a compound.", "That check is of clean faces. Among spectators only two values were checked, water's binding among O on Ru and CO's barrier to burning among O on Rh (with 0.44 of a layer, against the measured 0.5), and the mean absolute error was 0.18 eV (20% of the mean size) in rev-vdW-DF2, 0.33 (37%) in r²SCAN+rVV10, 0.18 (21%) in optB88-vdW and 0.27 (30%) in RPBE. These are too few for a pass.", "A lower arrangement may exist. A fragment that is no step's reactant has seldom had such a start.", "Of 161 random states and tops on covered faces, a search twice as long from another seed found one lower by over 0.1 eV for 29 (18%), by 1.12 eV at most, and only a higher one for 25. It found one for 1 of the 2 that had none.", "In 14 random cases with no spin in the narrower cells, VASP's r²SCAN+rVV10 gave the saddles' heights over their two ends within 0.008 eV of this program's on average (1.0% of their mean size), and 0.04 eV at worst."], "search": "The learned potential PET-MAD relaxed 73 starts, and then 32 changes to the lowest. Another learned potential relaxed the lowest again. DFT relaxed 4 of the proposed structures.", "reaction": "CH3CH(CH3)OH(g) → CH3CH(CH3)OH*", "its_energy_eV": {"covered": {"rev-vdW-DF2": -1.34, "r²SCAN+rVV10": -1.57, "optB88-vdW": -1.47, "signs": "agree"}, "clean": {"rev-vdW-DF2": -0.83, "r²SCAN+rVV10": -1.03, "optB88-vdW": -0.9, "RPBE": 0.06}}, "rise_from_the_clean_face_eV": {"rev-vdW-DF2": -0.51, "r²SCAN+rVV10": -0.54, "optB88-vdW": -0.57, "signs": "agree"}, "in_rev-vdW-DF2": {"bonded": "O to 1 Rh", "bonded_on_the_clean_face": "O to 1 Rh", "bonds_to_the_slab_Å": {"O11–Rh(s)": [2.17]}, "own_bonds_Å": {"C1–C5": 1.52, "C5–C7": 1.51, "C5–O11": 1.47}, "bader_charge_e": 0.17, "bader_charges_e": {"C1": 0.02, "C5": 0.43, "C7": 0.02, "O11": -1.04}, "work_function_eV": {"the_layer_alone": 5.93, "with_it": 5.4}, "wavenumbers_cm-1": "51 91 105 137 148 200 228 276 383 462 499 770 797 870 903 926 1062 1107 1141 1291 1299 1321 1365 1378 1388 1411 1446 1449 2720 2920 2955 2983 3025 3037 3043 3134", "to_the_nearest_spectators_Å": ["H12–O(l) 1.75", "H10–F(l) 2.52"], "structure_Å": "C1 0.00 0.00 4.38; H2 0.21 1.08 4.46; H3 0.93 -0.56 4.56; H4 -0.73 -0.27 5.16; C5 -0.56 -0.35 3.01; H6 -1.51 0.19 2.82; C7 -0.78 -1.84 2.85; H8 -1.46 -2.21 3.63; H9 -1.29 -2.07 1.88; H10 0.16 -2.40 2.90; O11 0.41 0.10 2.00; H12 0.63 1.06 2.16; Rh(s) 0.22 0.04 -0.15; O(l) 1.22 2.67 1.84; F(l) 2.68 -2.27 2.99"}, "notes": ["Some of the clean face's values are from a cell of another width."], "run_times": ["a search for a fragment's layers with the learned potential PET-MAD (184 atoms): 4,902 s on 16 vCPUs (AMD EPYC).", "anneals by molecular dynamics, and relaxations with a learned potential, and not DFT (128 atoms): 99 s on one shared H100.", "relaxations with a learned potential, and not DFT, 2 runs (128 to 140 atoms): 1 to 2 s each on one shared H100.", "rev-vdW-DF2 relaxation of a slab in our DFT code, 8 runs (128 to 140 atoms): 282 to 781 s each on 16 vCPUs (AMD EPYC, Intel Xeon).", "rev-vdW-DF2 single point on a slab in our DFT code, with a search for lower electronic states, 4 runs (128 to 140 atoms): 104 to 2,424 s each on 16 vCPUs (AMD EPYC, Intel Xeon).", "a search for a fragment's poses with the learned potential PET-MAD (112 atoms): 1,099 s on 16 vCPUs (AMD EPYC).", "a search for a fragment's poses among spectators with the learned potential PET-MAD (140 atoms): 621 s on 16 vCPUs (Intel Xeon).", "r²SCAN+rVV10 single point on a slab in our DFT code, with a search for lower electronic states, 2 runs (128 to 140 atoms): 671 to 762 s each on 16 vCPUs (Intel Xeon).", "optB88-vdW single point on a slab in our DFT code, with a search for lower electronic states, 2 runs (128 to 140 atoms): 204 to 548 s each on 16 vCPUs (Intel Xeon).", "RPBE single point on a slab in our DFT code, with a search for lower electronic states, 2 runs (128 to 140 atoms): 91 to 96 s each on 16 vCPUs (AMD EPYC).", "rev-vdW-DF2 force constants of an adsorbate by finite differences in our DFT code, 2 runs (140 atoms): 1,368 to 1,702 s each on 16 vCPUs (AMD EPYC, Intel Xeon)."]}